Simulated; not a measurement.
{"formula": "Pd5Pt6Bi", "space_group": "Immm", "property": "Bader charges", "method": {"name": "r²SCAN, with Bader's analysis of the density", "program": "our DFT code", "known_error": "In our tests on over 100 crystals, our DFT code's and VASP's mean charges of an element differed by 0.01 e in the median, and by about 0.3 e at most, in perchlorates, where our DFT code's match a calculation with all the electrons."}, "notes": ["Sites are numbered by element in the order of the structure's list, and are given only where an element's atoms differ by 0.05 e or more.", "A Bader charge is not an oxidation state: in a salt it's usually smaller, and in an alloy it also counts how the atoms share the space.", "Our own script averages the atoms' charges, and gives any maximum of the density on a bond between two like atoms of a non-metal or metalloid to those atoms.", "Electrons between the atoms, as in an electride, count as an atom's unless the density has a maximum there.", "The values leave out spin–orbit coupling."], "values": {"mean_charges_e": {"Pd": 0.08, "Pt": -0.23, "Bi": 0.97}, "charges_of_unlike_sites_e": {"Pd1": 0.13, "Pd2": 0.01, "Pd3": 0.13}, "mean_basin_volumes_Å3": {"Pd": 14.4, "Pt": 16.9, "Bi": 16.4}}, "structure": {"cell": {"a": 4.013, "b": 8.132, "c": 11.637}, "sites": [["Pd", "2a", 0, 0, 0], ["Pd", "4i", 0, 0, 0.3348], ["Pd", "4j", 0.5, 0, 0.169], ["Pt", "4h", 0, 0.2652, 0.5], ["Pt", "8l", 0, 0.2449, 0.1694], ["Bi", "2d", 0.5, 0, 0.5]], "relaxed_in": "r²SCAN", "starting_structure": "a calculated one from the Alexandria database"}, "ground_state": {"method": "r²SCAN", "program": "our DFT code", "energy_above_hull_meV_per_atom": 53, "magnetic_order": "none"}, "run_times": {"this_property": ["Our DFT code, r²SCAN single point with Bader charges (12 atoms, 540 k-points): 32 s on 16 vCPUs (Intel Xeon)."]}}